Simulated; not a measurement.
{"formula": "LaMn2Ir3", "space_group": "P6/mmm", "property": "magnetocrystalline anisotropy and orbital moments", "method": {"name": "r²SCAN with spin–orbit coupling, in the projected form, by second variation, summed by tetrahedra", "program": "dft", "known_error": "On 20 ferromagnetic metals in our tests, given their measured structures and orders, it had the measured easy direction for 16 and the anisotropy constant within a factor of two for 10, but another order can reverse its sign. r²SCAN has no unique form for spins that can tilt. On 60 random magnets with small cells, in the DFT code but with smearing, older PAW data and coarser k-meshes, the spin–orbit part in its multicollinear form, which we trust less, differed from the projected form's by a median of 21%, and had the other sign for 6. In the projected form, second variation came within 10% of self-consistent runs for 56 of the 58 of those that had both."}, "notes": ["With so heavy an element, second variation can be a third off a self-consistent result.", "The anisotropy is for 0 K, and includes the dipolar energy. We haven't tested the orbital moments against measurements.", "The remaining notes are on the crystal's structure and ground state.", "r²SCAN can give a metal moments that are too large, or that the real one lacks, and can choose the wrong order.", "r²SCAN's large moments on Mn made several metals' volumes over 5% too large in our tests."], "structure": {"cell": {"a": 5.478, "c": 4.036}, "sites": [["La", "1a", 0, 0, 0], ["Mn", "2c", "1/3", "2/3", 0], ["Ir", "3g", 0.5, 0, 0.5]], "relaxed_in": "r²SCAN", "starting_structure": "a calculated one from the Alexandria database"}, "values": {"anisotropy_constant_MJ_per_m3": -18.1, "anisotropy_energy_meV_per_magnetic_atom": -5.9, "easy_plane_at_right_angles_to": "c", "direction_is_clear_of_the_k_point_error": true, "field_that_turns_it_out_of_the_plane_T": 58, "spin_magnetisation_T": 0.78, "orbital_moments_μB": {"spins along c": {"La": -0.035, "Mn": 0.024}, "spins along a": {"La": 0.001, "Mn": 0.051}}}, "ground_state": {"method": "r²SCAN", "program": "dft", "energy_above_hull_meV_per_atom": null, "magnetic_order": "ferromagnetic"}, "notes_on_the_results": {"notes": ["Spin–orbit coupling is added to the collinear state by second variation. In r²SCAN the spin moments within atomic spheres are La −0.06, Mn 3.50 μB.", "The spins lie in the plane at right angles to c. Along c they cost 5.93 meV per magnetic atom more, so K = −18.12 MJ/m³, to within about 0.43 from the k-points and how they are summed.", "In meV per magnetic atom, the energy along a less that along c is made of −5.78 from spin–orbit coupling in second variation with smearing, −0.13 from removing the smearing and −0.02 from the dipolar fields between the atoms (without a sample's shape). Half the change in each element's spin–orbit energy is La +0.05, Mn +0.40, Ir −5.42. That splits what two elements cause together equally between them, and would add up to the first part if second order were exact.", "Orbital moments are means over a site's atoms, projected on orthogonalised (Löwdin) atomic orbitals, in second variation, and positive where parallel to the atom's spin.", "As a magnet it has no easy axis, and so no magnetic hardness.", "The dipolar part is summed over the spin density of the run without spin–orbit coupling. It leaves out each atom's field on itself, taking an atom to be all the points that lie nearest to it.", "In its projected form, r²SCAN sees the spin density only along the direction that is being tested, so a tilt of the spins away from that direction has no exchange field.", "The finest k-mesh has 3,528 points. The directions' energies are summed on it by tetrahedra, which have no smearing but converge more slowly with the k-mesh. The density, the spin and orbital moments and the elements' shares have a Gaussian smearing of 0.1 eV. The PAW data and the cutoff, of 627 eV, are the defaults of the DFT code.", "The remaining notes are on the crystal's structure and ground state.", "The energy above the hull isn't given."]}, "run_times": {"this_property": ["r²SCAN single point (6 atoms, 441 k-points, spin-polarised): 19 s on 4 vCPUs (Intel Xeon).", "NumPy and SciPy, dipolar sum over the spin density: 4 s on 4 vCPUs (Intel Xeon).", "r²SCAN single point with force-theorem magnetic anisotropy, continued from the converged state (6 atoms, 441 k-points, 3,528-point k-mesh for the non-self-consistent bands, spin-polarised): 2.3 min on 4 vCPUs (Intel Xeon).", "Together these used 11 vCPU-minutes."]}}